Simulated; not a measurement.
{"series": "Capture at the levels of Sn_Si–Na_i in α-quartz SiO₂", "what_changes": "the charge", "about": "These values are gathered from the members' own records, and the series may have further members that aren't given here. A pair of members is compared in the methods that have both. The methods disagree on it if two put it in opposite orders, each by more than any stated margin, and it's otherwise too close to tell if one is within that margin. Signs are counted likewise. A percentage is null where the mean size is within the margin. Agreement between methods doesn't show that they're right.", "quantities": [{"quantity": "the level above the valence band, in eV", "methods_and_checks": ["DFT, in supercells of 120 to 224 sites, with the screened hybrid HSE06, r²SCAN with 1/ε∞ of exact exchange (DD-r²SCAN), the middle-range hybrid HISS and plain r²SCAN. Each has its own band edges and its own curves, along the line between the two charges' minima. A small v is a vacancy. HSE06's levels passed their lab check, missing 55 measured ones, mostly in Si, Ge and GaN, by 0.13 eV on average (10% of the gap), while HISS's and r²SCAN's failed it. HSE06's differences within a host missed by 0.14 eV, nearly their own mean size, its only three in oxides were about 0.4 eV too shallow, and no gate oxide or silicon nitride was checked."], "members": [{"member": "(+1/0)", "note": "Its own record has further notes.", "HSE06": 4.93, "DD-r²SCAN": 6.66, "HISS": 5.77, "r²SCAN": 3.92}, {"member": "(0/-1)", "note": "Its own record has further notes.", "HSE06": 4.94, "DD-r²SCAN": 6.88, "HISS": 5.78, "r²SCAN": 4.14}], "agreement": {"margin": 0.03, "all methods": {"on_each_member's_sign": {"agree": 2, "disagree": 0}, "on_each_pair's_order": {"agree": 0, "disagree": 0}}, "DD-r²SCAN against HSE06": {"on_each_member's_sign": {"agree": 2, "disagree": 0}, "on_each_pair's_order": {"agree": 0, "disagree": 0}, "mean_difference": 1.83, "mean_absolute_difference_as_percent_of_the_mean_size": 37.2, "mean_absolute_difference_in_changes_between_members_as_percent_of_their_mean_size": null}, "HISS against HSE06": {"on_each_member's_sign": {"agree": 2, "disagree": 0}, "on_each_pair's_order": {"agree": 0, "disagree": 0}, "mean_difference": 0.84, "mean_absolute_difference_as_percent_of_the_mean_size": 17.0, "mean_absolute_difference_in_changes_between_members_as_percent_of_their_mean_size": null}, "r²SCAN against HSE06": {"on_each_member's_sign": {"agree": 2, "disagree": 0}, "on_each_pair's_order": {"agree": 0, "disagree": 0}, "mean_difference": -0.905, "mean_absolute_difference_as_percent_of_the_mean_size": 18.3, "mean_absolute_difference_in_changes_between_members_as_percent_of_their_mean_size": null}}}, {"quantity": "the mean of the two charges' relaxation energies, in eV", "methods_and_checks": ["DFT, in supercells of 120 to 224 sites, with the screened hybrid HSE06, r²SCAN with 1/ε∞ of exact exchange (DD-r²SCAN), the middle-range hybrid HISS and plain r²SCAN. Each has its own band edges and its own curves, along the line between the two charges' minima. A small v is a vacancy. These missed their lab check: 20 in HSE06, mostly in GaN, were too large by 0.17 eV on average (53% of their mean), as an offset and not a factor, though changes within a host were good to 28%."], "members": [{"member": "(+1/0)", "note": "Its own record has further notes.", "HSE06": 2.1, "DD-r²SCAN": 2.4, "r²SCAN": 2.01}, {"member": "(0/-1)", "note": "Its own record has further notes.", "HSE06": 1.9, "HISS": 2.03, "r²SCAN": 1.79}]}, {"quantity": "the classical barrier to capturing a hole, in eV, where the level is in the gap and the curves give one under 2.5", "methods_and_checks": ["DFT, in supercells of 120 to 224 sites, with the screened hybrid HSE06, r²SCAN with 1/ε∞ of exact exchange (DD-r²SCAN), the middle-range hybrid HISS and plain r²SCAN. Each has its own band edges and its own curves, along the line between the two charges' minima. A small v is a vacancy. These missed their lab check: half of 16 in HSE06 were 0.12 to 2.3 eV where the measured activation energy is under 0.09, so a high one doesn't show that the real capture is slow."], "members": [{"member": "(+1/0)", "note": "Its own record has further notes."}, {"member": "(0/-1)", "note": "Its own record has further notes. HSE06's is over 2.5."}]}]}